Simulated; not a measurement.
{"formula": "Rb2NaBiF6", "space_group": "Fm-3m", "property": "Seebeck coefficient against doping and temperature", "of": {"carriers": "holes"}, "method": {"name": "Boltzmann equation at a constant relaxation time, on HSE06's bands with spin–orbit coupling, as our own script fitted them to its levels and r²SCAN's", "program": "The DFT code and BoltzTraP2 26.3.1", "known_error": "In our only tests with gaps over 1 eV in r²SCAN, on three oxides and TiCoSb, whose gaps reach 2.2 eV, it fell short of all 14 measured coefficients, typically by a third."}, "notes": ["BoltzTraP2 interpolated the bands from 54 k-points that symmetry leaves distinct, and misses further points near the edges by about 1 meV.", "Each mass is that of one parabolic band with as many holes and the same conductivity or Seebeck coefficient.", "While one sign of carrier conducts, the coefficient depends on how the relaxation time changes with energy, and not on its length. The second set of values has scattering in proportion to the density of states, which in doped crystals missed measurements by more, nearly always falling short, and sometimes had the wrong sign.", "Doping only moves the Fermi level in the static crystal's bands, which is crude at 10²¹ per cm³. Phonon drag and polarons are left out, and whether the crystal can be so doped or so heated isn't calculated.", "The remaining notes are on the crystal's structure and ground state.", "Without spin–orbit coupling, the gap in r²SCAN of a compound of Pb, Bi or Po can be far wider than the real one, as it is in PbTe and Bi₂Te₃.", "With spin–orbit coupling a gap in r²SCAN is usually too narrow, so it needn't be nearer the real one than the gap without."], "caution": "Some of these results are doubtful; see the notes after them.", "structure": {"cell": {"a": 8.983}, "sites": [["Rb", "8c", 0.25, 0.25, 0.25], ["Na", "4a", 0, 0, 0], ["Bi", "4b", 0.5, 0.5, 0.5], ["F", "24e", 0.2496, 0, 0]], "relaxed_in": "r²SCAN", "starting_structure": "a measured one from the Crystallography Open Database"}, "values": {"net_doping_per_cm3": [1e+18, 1e+19, 1e+20, 1e+21], "seebeck_coefficient_microvolt_per_K": {"300 K": [806, 608, 409, 207], "600 K": [831, 632, 434, 231], "900 K": [838, 639, 440, 237]}, "seebeck_coefficient_with_scattering_by_density_of_states_microvolt_per_K": {"300 K": [845, 647, 448, 252], "600 K": [895, 697, 498, 297], "900 K": [904, 706, 507, 305]}, "conductivity_over_relaxation_time_1e18_per_ohm_m_s": {"300 K": [0.0046, 0.046, 0.46, 4.5], "600 K": [0.0042, 0.042, 0.42, 4.1], "900 K": [0.0039, 0.039, 0.39, 3.8]}, "fermi_level_below_the_valence_band_top_eV": {"300 K": [-0.19, -0.13, -0.07, -0.01], "600 K": [-0.42, -0.3, -0.18, -0.05], "900 K": [-0.65, -0.47, -0.29, -0.1]}, "conductivity_mass_in_electron_masses": {"300 K": [6.2, 6.2, 6.2, 6.2], "600 K": [6.7, 6.7, 6.7, 6.8], "900 K": [7.3, 7.3, 7.3, 7.4]}, "seebeck_mass_in_electron_masses": {"300 K": [11, 11, 11, 10], "600 K": [6.8, 6.8, 6.8, 6.2], "900 K": [4.8, 4.8, 4.7, 4.4]}, "highest_power_factor_over_relaxation_time_1e10_W_per_m_K2_s": {"300 K": 19, "600 K": 22, "900 K": 21}, "doping_at_that_power_factor_per_cm3": {"300 K": 1e+21, "600 K": 1e+21, "900 K": 1e+21}, "seebeck_coefficient_at_that_power_factor_microvolt_per_K": {"300 K": 207, "600 K": 231, "900 K": 237}, "gap_of_these_bands_eV": 5.35}, "ground_state": {"method": "r²SCAN", "program": "dft", "energy_above_hull_meV_per_atom": 16, "magnetic_order": "none"}, "notes_on_the_results": {"notes": ["The holes are so heavy that they may hop rather than move in bands, which the calculation assumes.", "The bands are r²SCAN's, corrected by a fit to HSE06's own levels at 43 k-points. Near the edges the fit misses a point that is left out of it by about 1 meV, on average.", "The bands have a gap of 5.35 eV, against a gap of 4.46 eV in r²SCAN with spin–orbit coupling.", "Within 0.3 eV of their top, the valence bands have maxima at W (one valley). Valleys with a barrier of under 15 meV between them count as one.", "The highest power factor is sought among the dopings of 10¹⁷ to 10²¹ per cm³ that give the coefficient the carriers' own sign, and leave the Fermi level within 0.5 eV of the gap. At 300, 600 and 900 K it is still rising at one of those limits."]}, "run_times": {"this_property": ["r²SCAN+SOC single point with band energies, 2 runs (10 atoms, 4×4×4 k-mesh): 5 s (bands at 16 k-points) and 32 s (bands at 78 k-points) on 16 vCPUs.", "r²SCAN+SOC single point with band energies (10 atoms, 4×4×4 k-mesh, bands at 4 k-points): 16 s on 4 vCPUs (Intel Xeon Platinum 8375C).", "Gaussian-process model of a hybrid's correction to the bands, 3 runs: 2 s each on 4 vCPUs (AMD EPYC), summing to 6 s.", "HSE06+SOC single point with band energies, 2 runs (10 atoms, 3×3×3 k-mesh, light settings): 31 s (bands at 17 k-points) and 70 s (bands at 22 k-points) on 16 vCPUs (AMD EPYC).", "BoltzTraP2, band interpolation and Boltzmann transport (10 atoms, 2 bands, 54 irreducible k-points): 5 s on 4 vCPUs (AMD EPYC).", "BoltzTraP2, band interpolation and search for valleys (10 atoms, 2 bands, 54 irreducible k-points): 3 s on 4 vCPUs (AMD EPYC).", "Together these used 39 vCPU-minutes."]}}